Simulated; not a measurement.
{"film": "amorphous InGaZnO₄ of low density (5.24 g/cm³)", "defect": "one H in an oxygen vacancy", "method": "Plane-wave PAW DFT in VASP 6.6.1, with the potentials In_d, Ga_d_GW, Zn, O and H, at 450 eV, in a periodic amorphous cell of about 72 metal atoms, made self-consistent at the one k-point (¼, ¼, ¼). Each run begins with a rough one in PBEsol, which in a charged cell gives a BRMIX warning, as it starts from neutral atoms. Every run is a single point at a structure that r²SCAN relaxed in our DFT code, in a cell that a learned potential had quenched. A defect's structure is a minimum from a search about one site. It needn't be the lowest there, nor its charge the stable one. The cell has one defect for about 100 O, and a uniform background cancels any charge. Its O are matched to the perfect film's by the least movement, which also names any vacant site, and a distance from the defect is from the nearest of that site and its H. r²SCAN and LAK are meta-GGAs, and HSE06 is a screened hybrid. A quadrupole coupling, as NMR sees it, is C_Q = eQV_zz/h, where V_zz is the largest principal value in size of the electric field gradient at the nucleus, with the atoms at rest and no spin. η is that tensor's asymmetry, from 0 to 1, and near 1 the sign of C_Q means little. Q is 2.85783 for ²H, −25.58 for ¹⁷O, 772 for ¹¹⁵In, 107 for ⁷¹Ga and 122 for ⁶⁷Zn, in mb (Pyykkö, Mol. Phys. 116, 1328, 2018), the last good to 8%. The cores are frozen, so their polarisation is left out. The atoms described are any H, any hydroxyl's O, the nearest metal to any H on metal and, where electrons are trapped, the nearby metal or pair of metals whose spheres gain most s electrons in r²SCAN. Beside an H, those must also match the metals that hold the electrons in our DFT code. If that leaves no O or no metal, the most changed one is added, which is that within 4 Å whose 1s level the defect moves most, up or down. In, Ga and Zn count as bonded to O within 2.65, 2.35 and 2.5 Å, and to H within 2.45, 2.2 and 2.25, and H to O within 1.3.", "film's_making": "The film is modelled by 8 cubic, periodic and stoichiometric cells of 168 atoms, with no surface and no hydrogen of their own. A learned potential cooled each from a melt, at 10 K/ps from 1,900 to 700 K, in a swollen box that it then released, which left it less dense, with wider voids. r²SCAN relaxed the cells to zero pressure, though a cube keeps a shear stress of about 1 GPa, and aged them: it put a vacancy (neutral, and +2) or a proton at each O, or a hydride beside each metal atom, relaxed, undid that and relaxed again, and kept any form that was over 0.04 eV lower with no O–O or metal–metal bond. A wider search can still find lower ones. A sputtered or ALD film isn't made so, and its structure may differ.", "known_errors": "Against PySCF's r²SCAN with all electrons in 11 small molecules, the gradients at In, Ga and Zn were on average 10 to 12% too small with the usual potentials, and 2 to 4% with semicore ones, which free the next s and p shells. With either they were about 4% too small at O, and 3% too large at H. In four cells of amorphous InGaZnO₄, semicore potentials raised In's by 10%, Ga's by 9% and Zn's by 4%. No value here is corrected for that. In five defects' cells with the usual potentials, a cutoff of 600 eV or four k-points moved an element's in r²SCAN by under 1% on average. No larger cell was tried, and no second code has repeated a film.", "lab_check": "Against seven measured couplings of Zn, Ga and O in crystalline oxides and hydroxides, r²SCAN's median miss was 20%, which misses our bar of 15%, LAK's 20% and HSE06's 18%. r²SCAN's were 20 to 26% too small at three Ga, 43% at the one Zn, and up to 17% too large at three O. With semicore potentials, which we tried afterwards, its median miss was 18%. We found none at In or H, or in a film.", "series": "Quadrupole couplings: single H atoms in oxygen vacancies in amorphous InGaZnO₄ of low density (5.24 g/cm³)", "cell": {"name": "cell 3, site 156", "atoms_with_no_defect": "In24 Ga24 Zn24 O96", "side_Å": 13.47, "film's_density_g/cm³": 5.24}, "charge": "−1", "hydrogen_is": "H on metal", "metals_about_the_vacant_site_in_the_perfect_film": "Ga2Zn", "atoms_within_4_Å_of_the_defect_or_described_below,_by_their_numbers_in_this_cell,_xyz_in_Å": "the vacant site: -1.44 1.15 -0.98; H 167: 0.00 0.00 0.00; Ga 31: -0.76 0.18 -1.79; Ga 27: -2.83 1.52 -1.01; Zn 61: -0.72 1.30 0.73; O 103: -2.58 1.98 0.86; O 127: -1.06 -1.71 -1.52; Ga 45: -0.61 -2.46 0.06; O 150: -1.11 -1.60 1.64; O 152: 0.88 2.44 0.24; O 92: 1.05 0.62 -2.30; O 77: -0.03 1.18 2.55; O 76: -4.20 0.23 -1.10; O 120: -3.52 2.97 -1.94; O 113: 1.22 -2.73 0.18; Zn 64: 1.81 1.56 1.86; O 73: -1.02 -0.24 -3.67; In 6: 0.22 -0.81 3.02; In 9: 2.36 1.71 -1.18; O 83: 3.02 0.72 0.65; In 13: 2.95 -1.49 0.73; O 98: 2.22 -1.12 2.71; O 160: -0.85 4.78 -0.57; Ga 40: 0.81 4.13 -0.43; In 18: -2.39 4.72 -2.02", "about_this_form": ["A wider search in r²SCAN has since found a lower form at this site and charge.", "Its H is bonded as at charge +1, and metals nearby trap the two further electrons. Except in Ga-rich films with no In, such forms nearly always lie over their site's form at +1 in HSE06, even with the Fermi level at the conduction edge."], "nuclei": [{"nucleus": "²H of atom 167", "is": "an H on metal", "neighbours_(and_how_many_O_each_metal_has)": "Zn at 1.65 Å (3 O), Ga at 1.96 Å (3 O); nearest O at 2.52 and 2.55 Å", "C_Q_MHz": {"r²SCAN": 0.041, "LAK": 0.042, "HSE06": 0.042}, "η": {"r²SCAN": 0.57, "LAK": 0.57, "HSE06": 0.61}}, {"nucleus": "¹⁷O of atom 92", "is": "the most changed O within 4 Å", "neighbours_(and_how_many_O_each_metal_has)": "Ga at 1.94 Å (3 O), Zn at 1.95 Å (4 O), In at 2.04 Å (5 O)", "from_the_defect_Å": 2.61, "in_the_perfect_film": "Ga at 1.87 Å (4 O), Zn at 1.96 Å (4 O), In at 2.04 Å (5 O)", "moved_from_there_Å": 0.32, "in_the_perfect_film_in_r²SCAN": {"C_Q_MHz": 5.27, "η": 0.4}, "C_Q_MHz": {"r²SCAN": 5.34, "LAK": 4.88, "HSE06": 5.59}, "η": {"r²SCAN": 0.54, "LAK": 0.56, "HSE06": 0.56}}, {"nucleus": "⁶⁷Zn of atom 61", "is": "the nearest metal to an H on metal", "neighbours": "O at 1.95, 1.99 and 2.03 Å; H at 1.65 Å; nearest metal Ga at 2.74 Å", "from_the_defect_Å": 1.65, "in_the_perfect_film": "O at 1.92, 1.95, 2.00 and 2.01 Å; nearest metal Ga at 2.83 Å", "moved_from_there_Å": 0.44, "in_the_perfect_film_in_r²SCAN": {"C_Q_MHz": 38.2, "η": 0.42}, "C_Q_MHz": {"r²SCAN": 15.7, "LAK": 16.1, "HSE06": 16.6}, "η": {"r²SCAN": 0.85, "LAK": 0.83, "HSE06": 0.83}}, {"nucleus": "⁷¹Ga of atom 27", "is": "a metal with a share of the trapped electrons", "neighbours": "O at 1.86, 1.89 and 1.95 Å; nearest metal Ga at 2.58 Å", "from_the_defect_Å": 1.44, "in_the_perfect_film": "O at 1.82, 1.83, 1.87 and 1.88 Å; nearest metal Zn at 2.83 Å", "moved_from_there_Å": 0.49, "s_electrons_gained_in_r²SCAN": 0.11, "in_the_perfect_film_in_r²SCAN": {"C_Q_MHz": 15.6, "η": 0.57}, "C_Q_MHz": {"r²SCAN": -16.3, "LAK": -17.3, "HSE06": -17.6}, "η": {"r²SCAN": 0.62, "LAK": 0.59, "HSE06": 0.59}}], "other_atoms_within_4_Å": {"columns": "the atom (and its neighbours), its distance from the defect in Å, C_Q in MHz in the perfect film in r²SCAN, the same here in r²SCAN, LAK and HSE06, and η here in r²SCAN", "rows": ["Ga 31 (3 O and 1 H, was 4 O) 1.43 -15.4 -10.9 -12.3 -12.0 0.21", "O 103 (InGaZn) 2.32 5.81 -7.09 -6.59 -7.40 0.68", "O 127 (InGa2) 2.52 5.24 4.93 4.55 5.16 0.38", "Ga 45 (4 O) 2.53 -12.5 -15.5 -15.6 -16.1 0.75", "O 150 (InGa2) 2.55 4.74 5.13 4.78 5.33 0.36", "O 152 (InGaZn2) 2.61 2.90 2.44 2.31 2.57 0.29", "O 77 (InZn3) 2.81 1.54 1.02 -0.91 1.15 0.84", "O 76 (InGa2) 2.92 6.42 5.85 5.44 6.13 0.57", "O 120 (In2Ga) 2.93 4.59 4.90 4.45 5.18 0.58", "O 113 (InGa2) 3.00 4.33 4.16 3.90 4.36 0.38", "Zn 64 (4 O) 3.02 21.6 24.0 24.3 24.5 0.91", "O 73 (In2GaZn) 3.05 -2.52 -2.58 -2.31 -2.77 0.33", "In 6 (4 O) 3.14 221 227 224 238 0.50", "In 9 (5 O) 3.14 144 169 167 179 0.88", "O 83 (In2Zn2) 3.17 1.98 2.36 2.24 2.50 0.85", "In 13 (6 O) 3.39 -151 -128 -128 -134 0.87", "O 98 (In2Zn) 3.68 4.57 4.59 4.25 4.81 0.30", "O 160 (In2Ga) 3.69 5.09 5.25 4.78 5.52 0.20", "Ga 40 (4 O) 3.77 -16.1 -15.3 -15.3 -15.8 0.40", "In 18 (5 O) 3.83 249 260 256 272 0.37"]}, "run_times": ["r²SCAN ground state, with core levels and field gradients, in VASP, 2 runs (168 atoms): 896 to 925 s each on 16 vCPUs (AMD EPYC, Intel Xeon).", "LAK ground state, with core levels and field gradients, in VASP (168 atoms): 867 s on 16 vCPUs (Intel Xeon).", "HSE06 ground state, with core levels and field gradients, in VASP (168 atoms): 4,464 s on 16 vCPUs (AMD EPYC)."]}